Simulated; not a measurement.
{"material": "amorphous SiO₂/largely crystalline HfO₂ with an oxide layer of 75% Dy and 25% Na", "family": "dipole layers between amorphous silica and largely crystalline hafnia", "design": {"dopant": "Na", "codopant": "Dy", "share": 75}, "added_cations_1e14_per_cm2": {"Dy": 5.44, "Na": 1.81}, "method": "Learned potentials made this structure. NEP89 quenched the two films, and PET-MAD relaxed them, and then, with every mass set to 25 u, melted the middle of the stack at 5000 K, held it at 3200 K for 4.5 ps, cooled it to 1400 K in 9 ps and then to 100 K, and relaxed it. r²SCAN in our DFT code at 500 eV (PAW, Γ point, dipole correction) then relaxed it for up to 12 steps, towards 0.12 eV/Å. Atoms tagged 0 stayed where the potentials put them, and those tagged 2 moved as one body. The undoped stacks' and crystalline oxides' values were calculated beforehand in our DFT code, with the same PAW files. A threshold shift is the vacuum step of a blank, which is the same stack with a layer of HfO₂, less this stack's. The learned potential is poor for open 4f shells, so it melted Y in place of Dy, and only the DFT relaxation tells the two apart. There Dy is trivalent, with its 4f electrons held in the core, so their levels are left out of the gap.", "check_against_measurements": "This method missed its check: for six elements, differences between mean shifts were 0.32 V off, where 0.25 was allowed and predicting no change gives 0.44. That supports a large change's direction, and not its size. The other quantities are unchecked. Measured with Dy alone, in other stacks: about −0.25 V from a 1 nm cap, of which an unknown share reached the interface (Van Elshocht et al., Journal of Vacuum Science and Technology B 27, 209, 2009). No measured shift was compared for Na.", "limits": "There is no silicon channel, gate metal or fixed charge, and the layer was put at the interface by hand. The potentials have no explicit long-range electrostatics. PET-MAD's energies favour large dipoles more than r²SCAN's do, so it probably exaggerates differences between layers. The slab's free faces can set its gap. The melt's height is fixed by an assumed volume for each oxide, which the added thickness mostly repeats.", "note": "This is one small glass. Its step scatters from glass to glass by 0.6 to 1.2 V, depending on the layer, so only the mean of many is a prediction. A state's shares are as our DFT code divides it among the atoms, and another division would give other shares.", "caution": "Some of these results are doubtful; see the notes after them.", "zero_of_the_shifts": "The blank only adds HfO₂ to HfO₂, which should shift nothing, yet its vacuum step lies 0.26 ± 0.05 V from that of the stack with no layer, for an unknown cause. So the zero of these shifts is unsure by about that much, and those from the blank were mostly more negative than the measured ones.", "threshold_shift_of_all_cells_V": {"mean": -0.84, "standard_error": 0.089, "cells": 127, "mean_from_the_stack_with_no_layer": -0.579}, "r2SCAN": {"vacuum_step_hafnia_less_silica_eV": -1.553, "slab_gap_eV": 4.039, "highest_filled_state_shares": {"O": 0.95, "Si": 0.0, "Hf": 0.04, "Dy": 0.01, "Na": 0.0}, "lowest_empty_state_shares": {"O": 0.39, "Si": 0.0, "Hf": 0.6, "Dy": 0.01, "Na": 0.0}, "threshold_shift_V": -0.091, "largest_force_left_eV_per_angstrom": 0.285, "dopants": {"Dy": {"effective_coordination_number": 5.53, "oxygen_bond_angstrom": 2.277, "share_of_its_oxygens_on_Si": 0.37, "share_of_its_oxygens_on_Hf": 0.67}, "Na": {"effective_coordination_number": 4.39, "oxygen_bond_angstrom": 2.268, "share_of_its_oxygens_on_Si": 0.22, "share_of_its_oxygens_on_Hf": 0.78}}, "Si_O_Si_bridges": 44, "oxygens_on_one_Si": 8, "O_O_bonds": 0}, "structure_from_the_learned_potentials": {"cell_angstrom": [10.5, 10.5, 29.0], "elements": "O O O O O O Si Si Si O O O Si O Si Si Si Si O O O O O Si O O O Si O O Si O O O Si O O O Si O O Si O O O O O Si Si O Si O O O O O Si O O Si O Si O Si Si Si O O Si O O O O Hf Hf O Hf Hf O O Hf O O O Hf O O O O O O O Hf O Hf O O O O O Hf Hf O O O Hf Hf Hf O Hf O Hf O O O Hf O Hf O O O O O Hf O O O O O Hf O O Hf O Hf O O O Hf O O Hf Hf O O Dy O O Dy O O Dy O O Dy O O Dy O Dy Na Na", "tags": "110011000000110100011000011101011011011011000001000010111000010101010111122221121222212121222121212221222112111121121212212111122212111111112212111111111111111111", "positions_angstrom": [[9.777, 4.92, 12.456], [3.945, 5.817, 11.17], [2.245, 6.961, 6.086], [9.739, 0.756, 5.299], [10.168, 2.109, 10.654], [7.465, 9.974, 9.989], [4.377, 3.445, 6.867], [8.325, 4.834, 6.648], [2.793, 5.748, 7.014], [3.972, 4.904, 6.235], [1.731, 2.239, 8.938], [9.006, 8.667, 5.627], [3.112, 8.681, 13.592], [1.802, 8.808, 12.573], [6.05, 4.673, 8.876], [8.023, 9.606, 11.499], [5.438, 9.182, 6.704], [8.047, 7.608, 6.424], [8.058, 1.578, 7.07], [10.32, 2.139, 13.332], [1.006, 6.788, 11.384], [2.16, 9.079, 7.837], [0.265, 2.458, 6.876], [9.608, 6.411, 8.659], [4.755, 3.789, 8.428], [5.44, 7.922, 11.658], [5.448, 1.745, 19.435], [9.38, 1.717, 12.027], [3.973, 8.956, 6.028], [5.939, 5.617, 12.975], [6.451, 1.424, 6.948], [6.843, 4.105, 10.119], [3.819, 7.166, 13.505], [10.213, 9.863, 7.507], [0.116, 5.449, 11.19], [1.077, 4.312, 10.53], [1.187, 9.284, 5.429], [3.174, 8.003, 10.322], [1.486, 2.143, 13.465], [9.506, 5.06, 7.76], [9.424, 5.916, 10.173], [4.84, 6.534, 12.335], [5.422, 9.258, 8.347], [1.712, 4.614, 7.486], [3.032, 2.526, 6.754], [6.487, 8.022, 6.297], [5.645, 2.652, 6.236], [4.057, 6.666, 9.752], [9.346, 2.083, 6.21], [3.34, 6.514, 8.327], [2.411, 8.58, 6.301], [6.914, 4.845, 7.495], [8.589, 8.182, 11.915], [8.411, 7.38, 8.033], [0.814, 9.209, 10.083], [7.948, 2.347, 12.22], [1.184, 2.679, 10.464], [0.404, 7.352, 8.43], [8.251, 6.157, 5.711], [1.647, 2.975, 7.508], [6.047, 0.08, 6.144], [1.721, 8.189, 11.001], [5.942, 1.275, 8.481], [5.287, 9.521, 11.932], [10.173, 9.781, 5.886], [5.992, 10.395, 9.353], [8.738, 3.546, 5.726], [4.965, 10.4, 10.614], [0.667, 8.96, 8.45], [4.184, 9.774, 13.077], [9.265, 0.078, 12.017], [1.748, 3.561, 14.284], [2.293, 4.41, 19.997], [2.075, 4.584, 22.168], [9.072, 4.578, 22.174], [0.323, 0.442, 21.876], [0.328, 7.167, 23.27], [8.268, 6.017, 18.094], [5.573, 4.227, 20.054], [7.326, 5.693, 21.889], [7.322, 9.004, 19.459], [7.326, 0.444, 21.883], [5.578, 6.024, 23.701], [0.308, 3.164, 21.685], [3.824, 1.914, 23.269], [0.186, 9.005, 15.708], [2.073, 0.774, 23.686], [5.63, 1.91, 15.647], [5.572, 3.212, 23.654], [3.828, 2.944, 17.578], [2.083, 8.467, 23.632], [3.842, 8.416, 21.681], [0.319, 1.916, 23.268], [9.217, 9.653, 20.006], [3.833, 7.17, 23.269], [10.424, 6.691, 14.599], [9.079, 8.465, 23.646], [5.566, 6.231, 9.291], [2.079, 6.028, 23.692], [2.067, 3.214, 23.635], [5.578, 9.829, 22.165], [0.954, 7.793, 19.674], [9.075, 0.769, 23.694], [3.828, 0.444, 21.875], [5.583, 8.466, 23.644], [7.177, 3.006, 19.571], [6.337, 3.88, 15.889], [5.578, 4.578, 22.177], [4.514, 7.763, 17.816], [3.57, 2.888, 19.59], [6.975, 2.839, 17.587], [5.494, 1.157, 17.474], [5.57, 0.769, 23.692], [9.208, 2.074, 19.577], [1.835, 9.763, 20.028], [7.322, 1.916, 23.276], [3.796, 10.487, 17.686], [9.074, 9.828, 22.167], [7.13, 10.254, 17.734], [9.081, 6.022, 23.698], [3.832, 3.165, 21.688], [1.757, 1.923, 19.45], [3.83, 5.691, 21.884], [3.702, 8.941, 19.137], [6.719, 5.525, 16.995], [0.021, 6.293, 18.766], [8.429, 9.883, 14.816], [9.066, 3.212, 23.652], [7.32, 3.162, 21.691], [2.076, 9.833, 22.161], [10.435, 0.4, 17.56], [0.325, 5.69, 21.883], [0.373, 7.054, 16.577], [2.154, 5.877, 16.38], [0.15, 0.742, 19.528], [8.569, 4.6, 19.574], [5.482, 9.531, 20.011], [4.5, 4.736, 15.556], [2.639, 3.899, 16.141], [7.088, 7.148, 19.26], [0.322, 8.415, 21.684], [7.331, 7.169, 23.276], [8.951, 9.8, 16.651], [7.332, 8.414, 21.686], [6.732, 10.016, 12.459], [4.089, 6.859, 15.968], [9.594, 5.364, 16.658], [8.929, 7.958, 17.422], [0.319, 3.946, 19.024], [1.493, 8.434, 17.811], [2.888, 8.724, 15.167], [9.954, 4.491, 14.683], [2.727, 7.216, 19.79], [7.79, 3.993, 14.545], [1.867, 10.323, 16.399], [1.004, 3.388, 17.057], [1.969, 2.186, 11.854], [9.908, 8.62, 13.645], [1.938, 0.955, 14.443], [7.551, 4.477, 12.071], [4.849, 6.149, 19.38], [7.043, 1.097, 14.03]]}, "structure_after_r2SCAN": {"cell_angstrom": [10.5, 10.5, 29.0], "elements": "O O O O O O Si Si Si O O O Si O Si Si Si Si O O O O O Si O O O Si O O Si O O O Si O O O Si O O Si O O O O O Si Si O Si O O O O O Si O O Si O Si O Si Si Si O O Si O O O O Hf Hf O Hf Hf O O Hf O O O Hf O O O O O O O Hf O Hf O O O O O Hf Hf O O O Hf Hf Hf O Hf O Hf O O O Hf O Hf O O O O O Hf O O O O O Hf O O Hf O Hf O O O Hf O O Hf Hf O O Dy O O Dy O O Dy O O Dy O O Dy O Dy Na Na", "tags": "110011000000110100011000011101011011011011000001000010111000010101010111122221121222212121222121212221222112111121121212212111122212111111112212111111111111111111", "positions_angstrom": [[9.966, 4.958, 12.422], [3.981, 5.85, 11.164], [2.245, 6.961, 6.086], [9.739, 0.756, 5.299], [10.196, 2.294, 10.615], [7.494, 9.986, 9.9], [4.377, 3.445, 6.867], [8.325, 4.834, 6.648], [2.793, 5.748, 7.014], [3.972, 4.904, 6.235], [1.731, 2.239, 8.938], [9.006, 8.667, 5.627], [3.174, 8.759, 13.527], [1.898, 8.929, 12.484], [6.05, 4.673, 8.876], [8.091, 9.661, 11.398], [5.438, 9.182, 6.704], [8.047, 7.608, 6.424], [8.058, 1.578, 7.07], [10.437, 2.113, 13.257], [1.083, 6.881, 11.316], [2.16, 9.079, 7.837], [0.265, 2.458, 6.876], [9.608, 6.411, 8.659], [4.755, 3.789, 8.428], [5.524, 7.931, 11.638], [5.472, 2.35, 19.107], [9.449, 1.796, 11.972], [3.973, 8.956, 6.028], [6.013, 5.634, 12.945], [6.451, 1.424, 6.948], [6.856, 4.124, 10.11], [3.878, 7.251, 13.454], [10.213, 9.863, 7.507], [0.236, 5.519, 11.144], [1.192, 4.423, 10.419], [1.187, 9.284, 5.429], [3.262, 8.054, 10.281], [1.586, 2.319, 13.325], [9.506, 5.06, 7.76], [9.461, 5.923, 10.181], [4.895, 6.557, 12.319], [5.422, 9.258, 8.347], [1.712, 4.614, 7.486], [3.032, 2.526, 6.754], [6.487, 8.022, 6.297], [5.645, 2.652, 6.236], [4.087, 6.68, 9.734], [9.346, 2.083, 6.21], [3.34, 6.514, 8.327], [2.411, 8.58, 6.301], [6.914, 4.845, 7.495], [8.662, 8.247, 11.836], [8.411, 7.38, 8.033], [0.856, 9.262, 10.056], [8.034, 2.459, 12.196], [1.23, 2.786, 10.409], [0.404, 7.352, 8.43], [8.251, 6.157, 5.711], [1.647, 2.975, 7.508], [6.047, 0.08, 6.144], [1.809, 8.268, 10.942], [5.942, 1.275, 8.481], [5.369, 9.532, 11.894], [10.173, 9.781, 5.886], [6.001, 10.398, 9.331], [8.738, 3.546, 5.726], [4.989, 10.407, 10.594], [0.667, 8.96, 8.45], [4.304, 9.816, 13.065], [9.332, 0.161, 11.83], [1.804, 3.794, 14.027], [2.36, 4.993, 19.568], [2.101, 5.266, 21.78], [9.098, 5.26, 21.786], [0.349, 1.124, 21.488], [0.354, 7.849, 22.881], [8.009, 6.594, 17.683], [5.605, 4.874, 19.667], [7.352, 6.375, 21.501], [7.339, 9.462, 19.074], [7.352, 1.126, 21.495], [5.603, 6.705, 23.312], [0.333, 3.846, 21.297], [3.85, 2.596, 22.881], [0.167, 9.256, 15.56], [2.099, 1.456, 23.298], [5.708, 2.365, 15.356], [5.598, 3.894, 23.265], [3.752, 3.31, 17.252], [2.109, 9.149, 23.244], [3.868, 9.098, 21.293], [0.345, 2.597, 22.88], [9.23, 10.266, 19.636], [3.859, 7.851, 22.88], [10.78, 6.916, 14.372], [9.105, 9.146, 23.258], [5.585, 6.244, 9.263], [2.105, 6.709, 23.304], [2.093, 3.896, 23.247], [5.604, 10.511, 21.776], [0.848, 8.392, 19.357], [9.101, 1.451, 23.306], [3.854, 1.126, 21.486], [5.609, 9.147, 23.256], [7.172, 3.63, 19.217], [6.361, 4.334, 15.451], [5.604, 5.26, 21.789], [4.471, 8.154, 17.725], [3.53, 3.385, 19.268], [6.95, 3.593, 17.241], [5.496, 1.647, 17.197], [5.596, 1.451, 23.304], [9.223, 2.695, 19.155], [1.834, 10.405, 19.648], [7.348, 2.597, 22.888], [3.866, 10.926, 17.409], [9.1, 10.51, 21.779], [7.143, 10.861, 17.376], [9.107, 6.704, 23.31], [3.858, 3.847, 21.3], [1.706, 2.545, 19.07], [3.856, 6.373, 21.496], [3.706, 9.431, 18.943], [6.506, 6.245, 16.4], [0.163, 6.81, 18.398], [8.488, 10.113, 14.53], [9.092, 3.894, 23.264], [7.346, 3.844, 21.303], [2.102, 10.515, 21.773], [10.494, 0.874, 17.175], [0.35, 6.372, 21.495], [0.654, 7.37, 16.344], [2.409, 6.251, 16.299], [0.134, 1.322, 19.113], [8.558, 5.236, 19.177], [5.53, 10.154, 19.634], [4.462, 5.022, 15.194], [2.675, 4.283, 15.841], [6.925, 7.611, 19.029], [0.348, 9.097, 21.295], [7.356, 7.851, 22.887], [8.964, 10.242, 16.358], [7.358, 9.095, 21.298], [6.813, 10.065, 12.367], [4.419, 7.142, 15.864], [9.466, 6.063, 16.378], [8.642, 8.592, 17.42], [0.269, 4.533, 18.657], [1.612, 8.888, 17.563], [2.895, 8.867, 15.084], [10.093, 4.769, 14.67], [2.564, 7.818, 19.727], [7.978, 4.296, 14.332], [1.954, 10.623, 16.19], [0.811, 4.037, 16.577], [2.06, 2.295, 11.736], [10.043, 8.787, 13.472], [2.186, 1.212, 14.306], [7.74, 4.604, 11.98], [4.209, 6.482, 19.184], [6.963, 1.262, 13.828]]}, "notes_on_the_results": {"known_limit": "Where our DFT code holds a lanthanide's 4f shell in the core, it uses pslibrary's PAW files with an added f projector. That projector was set by agreement with VASP, so a repeat in VASP isn't wholly independent. "}, "run_times": ["melt and quench of 2 cells with the learned potential PET-MAD, 64 runs (162 atoms): 2,286 to 7,151 s each on 4 vCPUs (AMD EPYC, Intel Xeon).", "r²SCAN relaxation in our DFT code, 127 runs (162 atoms): 120 to 1,140 s each on 16 vCPUs (AMD EPYC, Intel Xeon).", "HSE06 single point in our DFT code, 4 runs (162 atoms): 818 to 1,476 s each on 16 vCPUs (Intel Xeon)."]}